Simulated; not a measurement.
{"formula": "Nb3Se4S2", "space_group": "P3m1", "property": "magnetic ground state among collinear orders", "method": {"name": "r²SCAN+rVV10", "program": "dft", "known_error": "On metals with no moment on V to Ni or in an f shell in our tests, it told rightly whether a magnet has a net moment or is an antiferromagnet in 4 of 7, gave moments to 7 of 18 that have no magnetic order, and made weak magnets' moments several times too large. Its competing phases and elements may have used one too. Put on one zero, their energies agreed within 0.13 meV per atom in nine of ten, but about one magnetic run in fifty ended in another state."}, "notes": ["The moments are spins alone, and a site's is that within a sphere whose radius is about 0.4 of its atom's shortest bond.", "A label such as Nb1 counts that element's sites, in the structure's order.", "r²SCAN+rVV10 can give a metal moments that are too large, or that the real one lacks, and can choose the wrong order."], "caution": "Some of these results are doubtful; see the notes after them.", "values": {"magnetic_order": "ferromagnetic", "kind_of_order_is_decided_in_this_method": false, "net_moment_μB_per_formula_unit": 2.52, "magnetisation_T": 0.15, "site_moments_μB": {"Nb1": 0.54, "Nb2": 0.4, "Nb3": 0.53}, "spin_polarisation_at_fermi_level_percent": -57, "list_of_orders": [{"order": "parallel spins", "energy_meV_per_magnetic_atom": 0}, {"order": "spins opposed in none of the Nb2–Nb3 pairs at 6.62 Å, all of the Nb1–Nb2 pairs at 6.80 Å and none of the Nb1–Nb3 pairs at 6.84 Å", "energy_meV_per_magnetic_atom": 0.9}, {"order": "spins opposed in none of the Nb2–Nb3 pairs at 6.62 Å, none of the Nb1–Nb2 pairs at 6.80 Å and all of the Nb1–Nb3 pairs at 6.84 Å", "energy_meV_per_magnetic_atom": 1.3}]}, "structure": {"cell": {"a": 3.426, "c": 19.647}, "sites": [["Nb", "1a", 0, 0, 0], ["Nb", "1a", 0, 0, 0.3461], ["Nb", "1b", "1/3", "2/3", 0.6673], ["Se", "1a", 0, 0, 0.5817], ["Se", "1a", 0, 0, 0.753], ["Se", "1b", "1/3", "2/3", 0.0856], ["Se", "1b", "1/3", "2/3", 0.9142], ["S", "1b", "1/3", "2/3", 0.2682], ["S", "1b", "1/3", "2/3", 0.4241]], "relaxed_in": "r²SCAN+rVV10", "starting_structure": "a calculated one from the Alexandria database"}, "ground_state": {"method": "r²SCAN+rVV10", "program": "dft", "energy_above_hull_meV_per_atom": 26}, "notes_on_the_results": {"notes": ["By their coarse meshes of k-points, the list's energies can be several meV off.", "The polarisation is averaged over about 0.1 eV, and is negative since it favours the minority spin.", "The magnetic order is undecided, since the lowest states are too close to rank with confidence. One of them has opposed spins and no net moment, and the values are for another.", "This is the lowest state found from 23 collinear starts. The list's distances and energies, per Nb, are from rougher runs with fewer k-points, on the structure relaxed from parallel spins. With the two compared states relaxed and with the full k-points, the best other state lies 0.2 meV per Nb higher. The list leaves out further states, from +1.3 up.", "It isn't a half-metal: the minority spin has a gap of 0.22 eV, but the Fermi level lies 0.14 eV above it."]}}